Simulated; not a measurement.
{"fragment": "BHI", "formula": "BHI", "face": "Mo(321)", "about": "Part of a network of reactions for the thermal atomic layer deposition of Mo on itself. The slab was cut from the crystal at rev-vdW-DF2's lattice (a = 3.149 Å), and is 8.2 Å thick, with its lowest 45% of atoms held. It has narrow (110) terraces, between close-packed steps. In rev-vdW-DF2's tests of this slab with Cl, CO and an adatom, a finer k-mesh than the energies' moved an energy of adsorption by up to 0.02 eV (0.9%), a wider cell (where the site was the same) by 0.010 eV (0.5%), and more held layers by 0.007 eV (0.4%), where the percentages are of those energies' mean size.", "method": "Plane-wave PAW DFT. rev-vdW-DF2 made the structures and vibrations, from starts that learned potentials proposed, and r²SCAN+rVV10, optB88-vdW and RPBE are single points on those structures. optB88-vdW is close kin to rev-vdW-DF2, so their agreement shows little, and RPBE has no dispersion, so it binds large fragments too weakly. A star marks what is adsorbed. Each fragment is alone in its cell on a clean face, where a film that grows is crowded and rough. Energies are electronic, with no zero-point energy unless they say so. The slab is Mo66, with its lowest 30 atoms held, in a cell of 1.11 nm² by 25 Å, with a dipole correction. Its k-mesh is 2×2 shifted for structures and 3×3 for energies, which are extrapolated from a Gaussian smearing of 0.2 eV. Each energy had a search for lower electronic states. rev-vdW-DF2's also tested for a magnet, and the other methods have spin only where it found one. Free molecules and solids were relaxed in rev-vdW-DF2 too, in cells and meshes of their own, and each method has one cutoff for them and the slab. Atoms count as bonded within 1.22 times the sum of their covalent radii plus 0.1 Å, and hollows of different stacking aren't told apart. Wavenumbers are with the slab held still, so by the reduced mass the stretch of a bond to one of its atoms is too low, by up to about half where that atom is much the lighter.", "search": "The learned potential PET-MAD relaxed 40 starts, which were made by docking it at random sites. It then tried 16 changes to the lowest. Another learned potential relaxed 96 more starts. DFT relaxed 3 of the proposed structures.", "known_errors": ["Against 9 binding energies of H, O and small molecules on Ru, Rh and Ir, derived from measurements, the mean absolute error was 0.33 eV (29% of the mean size) in rev-vdW-DF2, 0.49 (43%) in r²SCAN+rVV10, 0.33 (29%) in optB88-vdW and 0.29 (25%) in RPBE. In rev-vdW-DF2, all of them were too strong. RPBE's error is mostly that of NH₃ and two alkanes, which it binds too weakly or not at all. In rev-vdW-DF2, 7 differences between them of over 0.2 eV (0.61 on average) were 25% off, and 100% had the right sign. So rev-vdW-DF2 missed our pass mark (0.2 eV and 25%, with differences under 50% off and 85% right in sign). Trends between faces are barely tested. No measured case had a halogen, a precursor or a large ligand, or was on Mo or a compound.", "A random 75 early fragments were searched again, about three times as hard and from another seed. In rev-vdW-DF2 that found a state over 0.1 eV lower (3% of a mean formation energy) in 6 of them, by at most 0.8 eV. The larger ones among them had had about 50 to 65 starts on PET-MAD, where later ones have 112."], "first_starts_that_became_something_else_on_PET-MAD": {"BH* + I*": 36}, "formation_energy_eV": {"reaction": "BH3(g) + HI(g) → BHI* + 1.5 H2(g)", "rev-vdW-DF2": -3.19, "r²SCAN+rVV10": -3.39, "optB88-vdW": -3.03, "RPBE": -2.28, "range": "1.11 eV, 37% of their mean size (0.36 eV without RPBE)", "signs": "agree"}, "in_rev-vdW-DF2": {"bonded": "B to 3 Mo; H to 1 Mo; I to 2 Mo", "bonds_to_the_slab_Å": {"B1–Mo(s)": [2.19, 2.24, 2.46], "H2–Mo(s)": [1.91], "I3–Mo(s)": [2.84, 2.92]}, "own_bonds_Å": {"B1–H2": 1.29, "B1–I3": 2.32}, "bader_charge_e": -0.79, "bader_charges_e": {"B1": 0.02, "H2": -0.54, "I3": -0.27}, "work_function_eV": {"clean": 4.45, "with_it": 4.38}, "d_band_centre_of_the_bonded_atoms_when_clean_eV": -0.19, "largest_move_of_a_slab_atom_Å": 0.13, "wavenumbers_cm-1": "56 77 100 228 328 530 544 1277 1856", "poses_and_their_eV_above_it_on_the_structures_mesh": [["B to 3 Mo; H to 1 Mo; I to 2 Mo", 0.0], ["B to 3 Mo; H to 1 Mo; I to 2 Mo", 0.07], ["B to 3 Mo; H to 1 Mo; I to 2 Mo", 0.12]], "structure_Å": "B1 0.00 0.00 0.90; H2 -0.99 0.57 1.50; I3 1.64 1.43 1.71; Mo(s) 0.09 0.60 -1.49; Mo(s) 0.09 -2.07 0.03; Mo(s) -2.02 -0.16 0.06; Mo(s) 1.09 3.03 -0.68; Mo(s) 3.08 1.11 -0.72"}, "run_times": ["a search for a fragment's poses with the learned potential PET-MAD (69 atoms): 165 s on 16 vCPUs (AMD EPYC).", "relaxations with a learned potential, and not DFT (69 atoms): 13 s on one shared H100.", "rev-vdW-DF2 relaxation of a slab, 4 runs (66 to 69 atoms): 29 to 258 s each on 16 vCPUs (AMD EPYC, Intel Xeon).", "rev-vdW-DF2 single point on a slab, with a search for lower electronic states, 3 runs (66 to 69 atoms): 16 to 443 s each on 16 vCPUs (AMD EPYC).", "r²SCAN+rVV10 single point on a slab, with a search for lower electronic states, 2 runs (66 to 69 atoms): 117 to 181 s each on 16 vCPUs (AMD EPYC).", "optB88-vdW single point on a slab, with a search for lower electronic states, 2 runs (66 to 69 atoms): 36 to 69 s each on 16 vCPUs (AMD EPYC).", "RPBE single point on a slab, with a search for lower electronic states, 2 runs (66 to 69 atoms): 34 to 120 s each on 16 vCPUs (AMD EPYC, Intel Xeon).", "rev-vdW-DF2 force constants of an adsorbate by finite differences in the DFT code (69 atoms): 360 s on 16 vCPUs (Intel Xeon)."]}